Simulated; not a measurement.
{"formula": "Fe3Pd2Pt", "space_group": "Cmmm", "property": "orbital make-up of the electronic states", "method": {"name": "r²SCAN, with Löwdin's projections of the states", "program": "our DFT code", "known_error": "In our tests on 61 crystals, our DFT code and VASP agreed within 0.05 eV on a centre and 1 point on a share nine times in ten, but another choice of orbitals often changes a share by 10 to 60% of itself, and typically moves a centre by 0.1 eV, or by 0.3 for an early metal's d and 0.7 for a metal's p."}, "notes": ["Our DFT code projects the states on free atoms' orbitals, made orthogonal by Löwdin's method, and our own script averages over energy, so counts and shares are approximate.", "A shell's centre is the mean energy of the middle 80% of its filled states, over all its element's atoms, and its marks are the means around their 10% and 90% points. Its count includes its share of the bonds, so a formally empty shell has one too.", "Energies are from the Fermi level, and states are counted down to −12 eV. A shell may have gaps between its marks, so its centre is a mean and needn't be a level. Weight in a distant band can pull a mark far out, and the centre too.", "Densities of states are of both spins, and are converged to about 5%, except beside narrow peaks and in dips. Those at the Fermi level are averaged over about 0.1 eV, so beside a steep edge they take in its tail.", "The rest of the states lies in shells that aren't named, such as most elements' outer s, or in no orbital, as between the atoms. Most metals' empty p shells aren't projected on, so their neighbours' counts and shares take in part of that weight.", "These states are calculated without spin–orbit coupling, which would split Pt 5d.", "The remaining notes are on the crystal's structure and ground state.", "r²SCAN puts the magnetic metals Cr, Fe and Co too low in energy beside many of their compounds, so one that has been made can seem unstable, most of all where that element is among its competing phases.", "r²SCAN can give a metal moments that are too large, or that the real one lacks, and can choose the wrong order."], "structure": {"cell": {"a": 3.846, "b": 11.532, "c": 3.723}, "sites": [["Fe", "2a", 0, 0, 0], ["Fe", "4i", 0, 0.3342, 0], ["Pd", "4j", 0, 0.1678, 0.5], ["Pt", "2c", 0.5, 0, 0.5]], "relaxed_in": "r²SCAN", "starting_structure": "a calculated one from the Alexandria database"}, "values": {"filled_shells": {"Fe 3d": {"electrons_per_atom": 6.5, "centre_eV": -3.24, "lower_mark_eV": -5.4, "upper_mark_eV": -0.7}, "Pd 4d": {"electrons_per_atom": 9.3, "centre_eV": -3.53, "lower_mark_eV": -5.6, "upper_mark_eV": -1.6}, "Pt 5d": {"electrons_per_atom": 9.1, "centre_eV": -3.72, "lower_mark_eV": -5.8, "upper_mark_eV": -1.5}}, "states_at_the_fermi_level_per_eV_per_atom": 0.6, "mean_states_per_eV_per_atom_in_ranges_from_the_fermi_level": {"−1.5 to 0 eV": 0.83, "−0.3 to 0 eV": 0.68, "0 to 0.3 eV": 0.55, "0 to 1.5 eV": 0.83}, "shares_at_the_fermi_level_percent": {"Fe 3d": 66, "Pd 4d": 9, "Pt 5d": 5, "the rest": 20}, "states_at_the_fermi_level_per_eV_per_atom_of_its_element": {"Fe 3d": 0.79, "Pd 4d": 0.17, "Pt 5d": 0.18}}, "ground_state": {"method": "r²SCAN", "program": "our DFT code", "energy_above_hull_meV_per_atom": 9, "magnetic_order": "ferromagnetic"}, "notes_on_the_results": {"notes": ["Within 1.5 eV of the Fermi level the density of states, per eV and atom and averaged over about 0.1 eV, is highest (1.30) at −1.45 eV. Within 1.5 eV of the Fermi level it is lowest (0.52) at +0.25 eV."]}, "run_times": {"this_property": ["Our DFT code, r²SCAN single point with density of states (6 atoms, 10×10×10 k-mesh, 18×18×18 k-mesh for the density of states, spin-polarised): 62 s on 16 vCPUs (AMD EPYC)."]}}